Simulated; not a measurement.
{"series": "A free film of HfO2 with faces that come from the fluorite cube's {110}, 7 layers of cations thick, at its crystal's own lattice, bare", "what_changes": "the phase and its face", "about": "These values are gathered from the members' own records, and the series may have further members that aren't given here. A pair of members is compared in the methods that have both. The methods disagree on it if two put it in opposite orders, each by more than any stated margin, and it's otherwise too close to tell if one is within that margin. Signs are counted likewise. A percentage is null where the mean size is within the margin. Agreement between methods doesn't show that they're right.", "quantities": [{"quantity": "the mean surface energy of its two faces, in J/m²", "methods_and_checks": ["Single points, in VASP unless another code is named, on r²SCAN+rVV10 structures that the learned potential PET-MAD searched, at 0 K with static nuclei. One-shot HSE06 is HSE06's energy and levels on r²SCAN+rVV10's orbitals, without self-consistency. r²SCAN+rVV10's bare surface energies, as means over Wulff shapes, against 17 measured on oxides, nearly all by calorimetry on powders: 28% off on average (our mark is 25%), and 7 are too large in size; the changes between them are 79% off (mark 50%), and 37 of 49 go the right way. This missed our marks. The measurements disagree too: monoclinic ZrO2 has 3.45 J/m² by its heat of solution (Radha et al., 2009), and 1.93 by that of adsorbing water (Drazin and Castro, 2015). r²SCAN+rVV10's shifts of the outer atoms, against 18 from diffraction on TiO2, Al2O3, MgO and ZnO: 64% off on average (our mark is 40%), and 12 are too large in size; 16 of 18 have the right sign. This missed our marks. A search with twice the effort, from another seed, found a lower form, by over 0.02 J/m², in 0 of 40 bare films that keep their phase. The largest gain was 0.00 J/m², or 0% of their mean surface energy. The records give the forms so found, but a film with no such start may have missed as much."], "members": [{"member": "antipolar orthorhombic (Pbca), (011)", "note": "It was cut through a plane of cations, which left at least one face grooved or stepped, with its outer plane only partly filled. Its layers here are equal groups of cations in order of their heights as cut, and one may span two planes.", "r²SCAN+rVV10": 2.002, "r²SCAN": 1.715, "PBEsol": 1.601, "LDA": 1.863, "one-shot HSE06": 1.542}, {"member": "antipolar orthorhombic (Pbca), (201)", "r²SCAN+rVV10": 1.973, "r²SCAN": 1.719, "PBEsol": 1.596, "LDA": 1.839, "one-shot HSE06": 1.584}, {"member": "antipolar orthorhombic (Pbca), (210)", "note": "Its cut leaves two unlike faces.", "r²SCAN+rVV10": 2.159, "r²SCAN": 1.897, "PBEsol": 1.769, "LDA": 1.998, "one-shot HSE06": 1.744}, {"member": "cubic (Fm-3m), (110)", "note": "It keeps its phase only while its symmetry is held.", "r²SCAN+rVV10": 1.93, "r²SCAN": 1.667, "PBEsol": 1.553, "LDA": 1.782, "one-shot HSE06": 1.541, "HSE06": 1.535}, {"member": "monoclinic (P2₁/c), (-101)", "r²SCAN+rVV10": 1.848, "r²SCAN": 1.616, "PBEsol": 1.495, "LDA": 1.711, "one-shot HSE06": 1.474, "HSE06": 1.469}, {"member": "monoclinic (P2₁/c), (011)", "note": "Its cut leaves two unlike faces.", "r²SCAN+rVV10": 2.152, "r²SCAN": 1.908, "PBEsol": 1.791, "LDA": 2.029, "one-shot HSE06": 1.765, "HSE06": 1.759}, {"member": "monoclinic (P2₁/c), (101)", "r²SCAN+rVV10": 2.119, "r²SCAN": 1.866, "PBEsol": 1.76, "LDA": 2.01, "one-shot HSE06": 1.704, "HSE06": 1.698}, {"member": "monoclinic (P2₁/c), (110)", "note": "Its cut leaves two unlike faces.", "r²SCAN+rVV10": 2.087, "r²SCAN": 1.845, "PBEsol": 1.725, "LDA": 1.954, "one-shot HSE06": 1.705, "HSE06": 1.699}, {"member": "non-polar orthorhombic (Pbcn), (011)", "r²SCAN+rVV10": 2.062, "r²SCAN": 1.848, "PBEsol": 1.689, "LDA": 1.871, "one-shot HSE06": 1.703, "HSE06": 1.699}, {"member": "non-polar orthorhombic (Pbcn), (101)", "r²SCAN+rVV10": 1.965, "r²SCAN": 1.755, "PBEsol": 1.606, "LDA": 1.813, "one-shot HSE06": 1.65, "HSE06": 1.646}, {"member": "polar orthorhombic (Pca2₁), (011)", "note": "A film that we count as having left this phase is 0.13 J/m² lower in r²SCAN+rVV10. Its faces have over 11 μC/cm² of uncancelled charge. Any faces with which it leaves its phase are passed over, so its faces needn't be those that it has at other thicknesses."}, {"member": "polar orthorhombic (Pca2₁), (101)", "note": "A film that we count as having left this phase is 0.03 J/m² lower in r²SCAN+rVV10. Its faces have over 11 μC/cm² of uncancelled charge."}, {"member": "polar orthorhombic (Pca2₁), (110)", "note": "Its cut leaves two unlike faces.", "r²SCAN+rVV10": 2.16, "r²SCAN": 1.903, "PBEsol": 1.775, "LDA": 2.0, "one-shot HSE06": 1.754, "HSE06": 1.747}, {"member": "polar orthorhombic (Pmn2₁), (100)", "note": "A film that we count as having left this phase is 0.22 J/m² lower in r²SCAN+rVV10. Any faces with which it leaves its phase are passed over, so its faces needn't be those that it has at other thicknesses.", "r²SCAN+rVV10": 2.226, "r²SCAN": 1.978, "PBEsol": 1.863, "LDA": 2.092, "one-shot HSE06": 1.846, "HSE06": 1.841}, {"member": "tetragonal (P4₂/nmc), (100)", "r²SCAN+rVV10": 1.85, "r²SCAN": 1.583, "PBEsol": 1.463, "LDA": 1.703, "one-shot HSE06": 1.442, "HSE06": 1.437}, {"member": "tetragonal (P4₂/nmc), (112)", "note": "It narrowly fails our marks itself, but is counted as keeping its phase, since it has a thicker film's faces.", "r²SCAN+rVV10": 1.971, "r²SCAN": 1.686, "PBEsol": 1.593, "LDA": 1.865, "one-shot HSE06": 1.518, "HSE06": 1.514}], "agreement": {"margin": 0.02, "all methods": {"on_each_member's_sign": {"agree": 14, "disagree": 0}, "on_each_pair's_order": {"agree": 71, "disagree": 6, "too_close_to_tell": 14}}, "r²SCAN against r²SCAN+rVV10": {"on_each_member's_sign": {"agree": 14, "disagree": 0}, "on_each_pair's_order": {"agree": 79, "disagree": 1, "too_close_to_tell": 11}, "mean_difference": -0.251, "mean_absolute_difference_as_percent_of_the_mean_size": 12.3, "mean_absolute_difference_in_changes_between_members_as_percent_of_their_mean_size": 18.4}, "PBEsol against r²SCAN+rVV10": {"on_each_member's_sign": {"agree": 14, "disagree": 0}, "on_each_pair's_order": {"agree": 79, "disagree": 0, "too_close_to_tell": 12}, "mean_difference": -0.373, "mean_absolute_difference_as_percent_of_the_mean_size": 18.3, "mean_absolute_difference_in_changes_between_members_as_percent_of_their_mean_size": 11.8}, "LDA against r²SCAN+rVV10": {"on_each_member's_sign": {"agree": 14, "disagree": 0}, "on_each_pair's_order": {"agree": 78, "disagree": 0, "too_close_to_tell": 13}, "mean_difference": -0.141, "mean_absolute_difference_as_percent_of_the_mean_size": 6.9, "mean_absolute_difference_in_changes_between_members_as_percent_of_their_mean_size": 17.6}, "one-shot HSE06 against r²SCAN+rVV10": {"on_each_member's_sign": {"agree": 14, "disagree": 0}, "on_each_pair's_order": {"agree": 77, "disagree": 3, "too_close_to_tell": 11}, "mean_difference": -0.395, "mean_absolute_difference_as_percent_of_the_mean_size": 19.4, "mean_absolute_difference_in_changes_between_members_as_percent_of_their_mean_size": 29.0}, "HSE06 against r²SCAN+rVV10": {"on_each_member's_sign": {"agree": 11, "disagree": 0}, "on_each_pair's_order": {"agree": 48, "disagree": 1, "too_close_to_tell": 6}, "mean_difference": -0.393, "mean_absolute_difference_as_percent_of_the_mean_size": 19.3, "mean_absolute_difference_in_changes_between_members_as_percent_of_their_mean_size": 25.8}}}, {"quantity": "the film's energy over the compound's usual crystal, in meV per cation", "methods_and_checks": ["Single points, in VASP unless another code is named, on r²SCAN+rVV10 structures that the learned potential PET-MAD searched, at 0 K with static nuclei. One-shot HSE06 is HSE06's energy and levels on r²SCAN+rVV10's orbitals, without self-consistency. r²SCAN+rVV10's bare surface energies, as means over Wulff shapes, against 17 measured on oxides, nearly all by calorimetry on powders: 28% off on average (our mark is 25%), and 7 are too large in size; the changes between them are 79% off (mark 50%), and 37 of 49 go the right way. This missed our marks. The measurements disagree too: monoclinic ZrO2 has 3.45 J/m² by its heat of solution (Radha et al., 2009), and 1.93 by that of adsorbing water (Drazin and Castro, 2015). r²SCAN+rVV10's shifts of the outer atoms, against 18 from diffraction on TiO2, Al2O3, MgO and ZnO: 64% off on average (our mark is 40%), and 12 are too large in size; 16 of 18 have the right sign. This missed our marks. A search with twice the effort, from another seed, found a lower form, by over 0.02 J/m², in 0 of 40 bare films that keep their phase. The largest gain was 0.00 J/m², or 0% of their mean surface energy. The records give the forms so found, but a film with no such start may have missed as much."], "members": [{"member": "antipolar orthorhombic (Pbca), (011)", "note": "It was cut through a plane of cations, which left at least one face grooved or stepped, with its outer plane only partly filled. Its layers here are equal groups of cations in order of their heights as cut, and one may span two planes.", "r²SCAN+rVV10": 669.8, "r²SCAN": 597.3, "PBEsol": 558.7, "LDA": 630.1, "one-shot HSE06": 554.5}, {"member": "antipolar orthorhombic (Pbca), (201)", "r²SCAN+rVV10": 674.8, "r²SCAN": 611.0, "PBEsol": 568.7, "LDA": 635.4, "one-shot HSE06": 579.3}, {"member": "antipolar orthorhombic (Pbca), (210)", "note": "Its cut leaves two unlike faces.", "r²SCAN+rVV10": 724.4, "r²SCAN": 659.4, "PBEsol": 616.1, "LDA": 677.0, "one-shot HSE06": 622.7}, {"member": "cubic (Fm-3m), (110)", "note": "It keeps its phase only while its symmetry is held.", "r²SCAN+rVV10": 821.4, "r²SCAN": 767.2, "PBEsol": 700.7, "LDA": 736.6, "one-shot HSE06": 731.8, "HSE06": 728.9}, {"member": "monoclinic (P2₁/c), (-101)", "r²SCAN+rVV10": 571.6, "r²SCAN": 499.8, "PBEsol": 462.3, "LDA": 529.1, "one-shot HSE06": 456.0, "HSE06": 454.3}, {"member": "monoclinic (P2₁/c), (011)", "note": "Its cut leaves two unlike faces.", "r²SCAN+rVV10": 715.3, "r²SCAN": 634.1, "PBEsol": 595.3, "LDA": 674.2, "one-shot HSE06": 586.5, "HSE06": 584.7}, {"member": "monoclinic (P2₁/c), (101)", "r²SCAN+rVV10": 771.6, "r²SCAN": 679.4, "PBEsol": 640.8, "LDA": 731.9, "one-shot HSE06": 620.4, "HSE06": 618.1}, {"member": "monoclinic (P2₁/c), (110)", "note": "Its cut leaves two unlike faces.", "r²SCAN+rVV10": 704.9, "r²SCAN": 623.1, "PBEsol": 582.5, "LDA": 660.0, "one-shot HSE06": 575.6, "HSE06": 573.7}, {"member": "non-polar orthorhombic (Pbcn), (011)", "r²SCAN+rVV10": 816.4, "r²SCAN": 716.2, "PBEsol": 703.2, "LDA": 816.1, "one-shot HSE06": 640.2, "HSE06": 638.7}, {"member": "non-polar orthorhombic (Pbcn), (101)", "r²SCAN+rVV10": 835.2, "r²SCAN": 731.2, "PBEsol": 717.5, "LDA": 844.3, "one-shot HSE06": 665.9, "HSE06": 664.5}, {"member": "polar orthorhombic (Pca2₁), (011)", "note": "A film that we count as having left this phase is 0.13 J/m² lower in r²SCAN+rVV10. Its faces have over 11 μC/cm² of uncancelled charge. Any faces with which it leaves its phase are passed over, so its faces needn't be those that it has at other thicknesses.", "r²SCAN+rVV10": 764.1, "r²SCAN": 694.1, "PBEsol": 650.8, "LDA": 715.2, "one-shot HSE06": 653.5, "HSE06": 651.6}, {"member": "polar orthorhombic (Pca2₁), (101)", "note": "A film that we count as having left this phase is 0.03 J/m² lower in r²SCAN+rVV10. Its faces have over 11 μC/cm² of uncancelled charge.", "r²SCAN+rVV10": 802.4, "r²SCAN": 732.2, "PBEsol": 688.6, "LDA": 753.5, "one-shot HSE06": 689.4, "HSE06": 687.5}, {"member": "polar orthorhombic (Pca2₁), (110)", "note": "Its cut leaves two unlike faces.", "r²SCAN+rVV10": 747.6, "r²SCAN": 680.8, "PBEsol": 637.6, "LDA": 699.3, "one-shot HSE06": 642.4, "HSE06": 640.7}, {"member": "polar orthorhombic (Pmn2₁), (100)", "note": "A film that we count as having left this phase is 0.22 J/m² lower in r²SCAN+rVV10. Any faces with which it leaves its phase are passed over, so its faces needn't be those that it has at other thicknesses.", "r²SCAN+rVV10": 881.5, "r²SCAN": 810.4, "PBEsol": 760.8, "LDA": 826.1, "one-shot HSE06": 775.9, "HSE06": 773.4}, {"member": "tetragonal (P4₂/nmc), (100)", "r²SCAN+rVV10": 734.3, "r²SCAN": 666.5, "PBEsol": 614.5, "LDA": 673.0, "one-shot HSE06": 628.4, "HSE06": 625.9}, {"member": "tetragonal (P4₂/nmc), (112)", "note": "It narrowly fails our marks itself, but is counted as keeping its phase, since it has a thicker film's faces.", "r²SCAN+rVV10": 766.9, "r²SCAN": 694.3, "PBEsol": 651.3, "LDA": 719.3, "one-shot HSE06": 647.6, "HSE06": 645.6}], "agreement": {"margin": 3.0, "all methods": {"on_each_member's_sign": {"agree": 16, "disagree": 0}, "on_each_pair's_order": {"agree": 101, "disagree": 15, "too_close_to_tell": 4}}, "r²SCAN against r²SCAN+rVV10": {"on_each_member's_sign": {"agree": 16, "disagree": 0}, "on_each_pair's_order": {"agree": 113, "disagree": 4, "too_close_to_tell": 3}, "mean_difference": -75.3, "mean_absolute_difference_as_percent_of_the_mean_size": 10.0, "mean_absolute_difference_in_changes_between_members_as_percent_of_their_mean_size": 17.0}, "PBEsol against r²SCAN+rVV10": {"on_each_member's_sign": {"agree": 16, "disagree": 0}, "on_each_pair's_order": {"agree": 115, "disagree": 2, "too_close_to_tell": 3}, "mean_difference": -116.0, "mean_absolute_difference_as_percent_of_the_mean_size": 15.4, "mean_absolute_difference_in_changes_between_members_as_percent_of_their_mean_size": 8.5}, "LDA against r²SCAN+rVV10": {"on_each_member's_sign": {"agree": 16, "disagree": 0}, "on_each_pair's_order": {"agree": 113, "disagree": 4, "too_close_to_tell": 3}, "mean_difference": -42.6, "mean_absolute_difference_as_percent_of_the_mean_size": 5.8, "mean_absolute_difference_in_changes_between_members_as_percent_of_their_mean_size": 24.9}, "one-shot HSE06 against r²SCAN+rVV10": {"on_each_member's_sign": {"agree": 16, "disagree": 0}, "on_each_pair's_order": {"agree": 107, "disagree": 10, "too_close_to_tell": 3}, "mean_difference": -121.0, "mean_absolute_difference_as_percent_of_the_mean_size": 16.1, "mean_absolute_difference_in_changes_between_members_as_percent_of_their_mean_size": 31.5}, "HSE06 against r²SCAN+rVV10": {"on_each_member's_sign": {"agree": 13, "disagree": 0}, "on_each_pair's_order": {"agree": 67, "disagree": 9, "too_close_to_tell": 2}, "mean_difference": -127.0, "mean_absolute_difference_as_percent_of_the_mean_size": 16.6, "mean_absolute_difference_in_changes_between_members_as_percent_of_their_mean_size": 34.0}}}, {"quantity": "the film's gap, in eV", "methods_and_checks": ["Single points, in VASP unless another code is named, on r²SCAN+rVV10 structures that the learned potential PET-MAD searched, at 0 K with static nuclei. One-shot HSE06 is HSE06's energy and levels on r²SCAN+rVV10's orbitals, without self-consistency. The crystals' ionisation energies in HSE06, one-shot or self-consistent, against 9 from photoemission on oxides and GaN: 7% off on average (our mark is 10%), and 3 are too large in size; the changes between them are 71% off (mark 50%), and 24 of 27 go the right way. This missed our marks. A search with twice the effort, from another seed, found a lower form, by over 0.02 J/m², in 0 of 40 bare films that keep their phase. The largest gain was 0.00 J/m², or 0% of their mean surface energy. The records give the forms so found, but a film with no such start may have missed as much. One-shot gaps are wider than self-consistent ones by 10% in TiO2, 32% in CeO2, and within 5% of them in our other compounds that had both."], "members": [{"member": "antipolar orthorhombic (Pbca), (011)", "note": "It was cut through a plane of cations, which left at least one face grooved or stepped, with its outer plane only partly filled. Its layers here are equal groups of cations in order of their heights as cut, and one may span two planes.", "r²SCAN+rVV10": 4.21, "one-shot HSE06": 5.42}, {"member": "antipolar orthorhombic (Pbca), (201)", "r²SCAN+rVV10": 4.28, "one-shot HSE06": 5.31}, {"member": "antipolar orthorhombic (Pbca), (210)", "note": "Its cut leaves two unlike faces.", "r²SCAN+rVV10": 3.8, "one-shot HSE06": 4.8}, {"member": "cubic (Fm-3m), (110)", "note": "It keeps its phase only while its symmetry is held.", "r²SCAN+rVV10": 3.53, "one-shot HSE06": 4.58, "HSE06": 4.42}, {"member": "monoclinic (P2₁/c), (-101)", "r²SCAN+rVV10": 4.55, "one-shot HSE06": 5.76, "HSE06": 5.64}, {"member": "monoclinic (P2₁/c), (011)", "note": "Its cut leaves two unlike faces.", "r²SCAN+rVV10": 4.13, "one-shot HSE06": 5.17, "HSE06": 5.02}, {"member": "monoclinic (P2₁/c), (101)", "r²SCAN+rVV10": 4.73, "one-shot HSE06": 5.7, "HSE06": 5.58}, {"member": "monoclinic (P2₁/c), (110)", "note": "Its cut leaves two unlike faces.", "r²SCAN+rVV10": 3.9, "one-shot HSE06": 4.93, "HSE06": 4.79}, {"member": "non-polar orthorhombic (Pbcn), (011)", "r²SCAN+rVV10": 4.8, "one-shot HSE06": 5.97, "HSE06": 5.84}, {"member": "non-polar orthorhombic (Pbcn), (101)", "r²SCAN+rVV10": 4.34, "one-shot HSE06": 5.42, "HSE06": 5.26}, {"member": "polar orthorhombic (Pca2₁), (011)", "note": "A film that we count as having left this phase is 0.13 J/m² lower in r²SCAN+rVV10. Its faces have over 11 μC/cm² of uncancelled charge. Any faces with which it leaves its phase are passed over, so its faces needn't be those that it has at other thicknesses.", "r²SCAN+rVV10": 2.5, "one-shot HSE06": 3.52, "HSE06": 3.27}, {"member": "polar orthorhombic (Pca2₁), (101)", "note": "A film that we count as having left this phase is 0.03 J/m² lower in r²SCAN+rVV10. Its faces have over 11 μC/cm² of uncancelled charge.", "r²SCAN+rVV10": 2.54, "one-shot HSE06": 3.59, "HSE06": 3.36}, {"member": "polar orthorhombic (Pca2₁), (110)", "note": "Its cut leaves two unlike faces.", "r²SCAN+rVV10": 3.72, "one-shot HSE06": 4.75, "HSE06": 4.62}, {"member": "polar orthorhombic (Pmn2₁), (100)", "note": "A film that we count as having left this phase is 0.22 J/m² lower in r²SCAN+rVV10. Any faces with which it leaves its phase are passed over, so its faces needn't be those that it has at other thicknesses.", "r²SCAN+rVV10": 3.6, "one-shot HSE06": 4.67, "HSE06": 4.52}, {"member": "tetragonal (P4₂/nmc), (100)", "r²SCAN+rVV10": 4.06, "one-shot HSE06": 5.14, "HSE06": 4.99}, {"member": "tetragonal (P4₂/nmc), (112)", "note": "It narrowly fails our marks itself, but is counted as keeping its phase, since it has a thicker film's faces.", "r²SCAN+rVV10": 4.33, "one-shot HSE06": 5.59, "HSE06": 5.47}], "agreement": {"margin": 0.05, "all methods": {"on_each_member's_sign": {"agree": 16, "disagree": 0}, "on_each_pair's_order": {"agree": 112, "disagree": 2, "too_close_to_tell": 6}}, "one-shot HSE06 against r²SCAN+rVV10": {"on_each_member's_sign": {"agree": 16, "disagree": 0}, "on_each_pair's_order": {"agree": 112, "disagree": 2, "too_close_to_tell": 6}, "mean_difference": 1.08, "mean_absolute_difference_as_percent_of_the_mean_size": 27.5, "mean_absolute_difference_in_changes_between_members_as_percent_of_their_mean_size": 12.6}, "HSE06 against r²SCAN+rVV10": {"on_each_member's_sign": {"agree": 13, "disagree": 0}, "on_each_pair's_order": {"agree": 74, "disagree": 1, "too_close_to_tell": 3}, "mean_difference": 0.927, "mean_absolute_difference_as_percent_of_the_mean_size": 23.8, "mean_absolute_difference_in_changes_between_members_as_percent_of_their_mean_size": 14.0}}}, {"quantity": "the crystal's ionisation energy through the film's faces, as their mean, in eV", "methods_and_checks": ["Single points, in VASP unless another code is named, on r²SCAN+rVV10 structures that the learned potential PET-MAD searched, at 0 K with static nuclei. One-shot HSE06 is HSE06's energy and levels on r²SCAN+rVV10's orbitals, without self-consistency. The crystals' ionisation energies in HSE06, one-shot or self-consistent, against 9 from photoemission on oxides and GaN: 7% off on average (our mark is 10%), and 3 are too large in size; the changes between them are 71% off (mark 50%), and 24 of 27 go the right way. This missed our marks. A search with twice the effort, from another seed, found a lower form, by over 0.02 J/m², in 0 of 40 bare films that keep their phase. The largest gain was 0.00 J/m², or 0% of their mean surface energy. The records give the forms so found, but a film with no such start may have missed as much. One-shot gaps are wider than self-consistent ones by 10% in TiO2, 32% in CeO2, and within 5% of them in our other compounds that had both."], "members": [{"member": "antipolar orthorhombic (Pbca), (011)", "note": "It was cut through a plane of cations, which left at least one face grooved or stepped, with its outer plane only partly filled. Its layers here are equal groups of cations in order of their heights as cut, and one may span two planes.", "r²SCAN+rVV10": 7.26, "one-shot HSE06": 8.02}, {"member": "antipolar orthorhombic (Pbca), (201)", "r²SCAN+rVV10": 6.51, "one-shot HSE06": 7.27}, {"member": "antipolar orthorhombic (Pbca), (210)", "note": "Its cut leaves two unlike faces.", "r²SCAN+rVV10": 6.45, "one-shot HSE06": 7.21}, {"member": "cubic (Fm-3m), (110)", "note": "It keeps its phase only while its symmetry is held.", "r²SCAN+rVV10": 5.59, "one-shot HSE06": 6.29, "HSE06": 6.22}, {"member": "monoclinic (P2₁/c), (-101)", "r²SCAN+rVV10": 7.06, "one-shot HSE06": 7.8, "HSE06": 7.76}, {"member": "monoclinic (P2₁/c), (011)", "note": "Its cut leaves two unlike faces.", "r²SCAN+rVV10": 6.61, "one-shot HSE06": 7.35, "HSE06": 7.29}, {"member": "monoclinic (P2₁/c), (101)", "r²SCAN+rVV10": 6.35, "one-shot HSE06": 7.09, "HSE06": 7.01}, {"member": "monoclinic (P2₁/c), (110)", "note": "Its cut leaves two unlike faces.", "r²SCAN+rVV10": 6.24, "one-shot HSE06": 6.98, "HSE06": 6.9}, {"member": "non-polar orthorhombic (Pbcn), (011)", "r²SCAN+rVV10": 7.98, "one-shot HSE06": 8.72, "HSE06": 8.72}, {"member": "non-polar orthorhombic (Pbcn), (101)", "r²SCAN+rVV10": 6.98, "one-shot HSE06": 7.72, "HSE06": 7.67}, {"member": "polar orthorhombic (Pca2₁), (011)", "note": "A film that we count as having left this phase is 0.13 J/m² lower in r²SCAN+rVV10. Its faces have over 11 μC/cm² of uncancelled charge. Any faces with which it leaves its phase are passed over, so its faces needn't be those that it has at other thicknesses."}, {"member": "polar orthorhombic (Pca2₁), (101)", "note": "A film that we count as having left this phase is 0.03 J/m² lower in r²SCAN+rVV10. Its faces have over 11 μC/cm² of uncancelled charge."}, {"member": "polar orthorhombic (Pca2₁), (110)", "note": "Its cut leaves two unlike faces.", "r²SCAN+rVV10": 6.31, "one-shot HSE06": 7.06, "HSE06": 6.99}, {"member": "polar orthorhombic (Pmn2₁), (100)", "note": "A film that we count as having left this phase is 0.22 J/m² lower in r²SCAN+rVV10. Any faces with which it leaves its phase are passed over, so its faces needn't be those that it has at other thicknesses.", "r²SCAN+rVV10": 5.72, "one-shot HSE06": 6.47, "HSE06": 6.38}, {"member": "tetragonal (P4₂/nmc), (100)", "r²SCAN+rVV10": 6.19, "one-shot HSE06": 6.89, "HSE06": 6.84}, {"member": "tetragonal (P4₂/nmc), (112)", "note": "It narrowly fails our marks itself, but is counted as keeping its phase, since it has a thicker film's faces.", "r²SCAN+rVV10": 7.21, "one-shot HSE06": 7.93, "HSE06": 7.92}], "agreement": {"margin": 0.05, "all methods": {"on_each_member's_sign": {"agree": 14, "disagree": 0}, "on_each_pair's_order": {"agree": 88, "disagree": 0, "too_close_to_tell": 3}}, "one-shot HSE06 against r²SCAN+rVV10": {"on_each_member's_sign": {"agree": 14, "disagree": 0}, "on_each_pair's_order": {"agree": 88, "disagree": 0, "too_close_to_tell": 3}, "mean_difference": 0.739, "mean_absolute_difference_as_percent_of_the_mean_size": 11.2, "mean_absolute_difference_in_changes_between_members_as_percent_of_their_mean_size": 2.9}, "HSE06 against r²SCAN+rVV10": {"on_each_member's_sign": {"agree": 11, "disagree": 0}, "on_each_pair's_order": {"agree": 53, "disagree": 0, "too_close_to_tell": 2}, "mean_difference": 0.678, "mean_absolute_difference_as_percent_of_the_mean_size": 10.3, "mean_absolute_difference_in_changes_between_members_as_percent_of_their_mean_size": 4.4}}}, {"quantity": "the mean surface stress, in N/m", "methods_and_checks": ["Single points, in VASP unless another code is named, on r²SCAN+rVV10 structures that the learned potential PET-MAD searched, at 0 K with static nuclei. One-shot HSE06 is HSE06's energy and levels on r²SCAN+rVV10's orbitals, without self-consistency. It hasn't been checked against measurements. A search with twice the effort, from another seed, found a lower form, by over 0.02 J/m², in 0 of 40 bare films that keep their phase. The largest gain was 0.00 J/m², or 0% of their mean surface energy. The records give the forms so found, but a film with no such start may have missed as much."], "members": [{"member": "antipolar orthorhombic (Pbca), (011)", "note": "It was cut through a plane of cations, which left at least one face grooved or stepped, with its outer plane only partly filled. Its layers here are equal groups of cations in order of their heights as cut, and one may span two planes.", "r²SCAN+rVV10": 1.75}, {"member": "antipolar orthorhombic (Pbca), (201)", "r²SCAN+rVV10": 3.36}, {"member": "antipolar orthorhombic (Pbca), (210)", "note": "Its cut leaves two unlike faces.", "r²SCAN+rVV10": 0.99}, {"member": "cubic (Fm-3m), (110)", "note": "It keeps its phase only while its symmetry is held.", "r²SCAN+rVV10": 2.19}, {"member": "monoclinic (P2₁/c), (-101)", "r²SCAN+rVV10": 1.53}, {"member": "monoclinic (P2₁/c), (011)", "note": "Its cut leaves two unlike faces.", "r²SCAN+rVV10": 1.71}, {"member": "monoclinic (P2₁/c), (101)", "r²SCAN+rVV10": 0.73}, {"member": "monoclinic (P2₁/c), (110)", "note": "Its cut leaves two unlike faces.", "r²SCAN+rVV10": 1.96}, {"member": "non-polar orthorhombic (Pbcn), (011)", "r²SCAN+rVV10": -1.84}, {"member": "non-polar orthorhombic (Pbcn), (101)", "r²SCAN+rVV10": 3.82}, {"member": "polar orthorhombic (Pca2₁), (011)", "note": "A film that we count as having left this phase is 0.13 J/m² lower in r²SCAN+rVV10. Its faces have over 11 μC/cm² of uncancelled charge. Any faces with which it leaves its phase are passed over, so its faces needn't be those that it has at other thicknesses."}, {"member": "polar orthorhombic (Pca2₁), (101)", "note": "A film that we count as having left this phase is 0.03 J/m² lower in r²SCAN+rVV10. Its faces have over 11 μC/cm² of uncancelled charge."}, {"member": "polar orthorhombic (Pca2₁), (110)", "note": "Its cut leaves two unlike faces.", "r²SCAN+rVV10": 0.93}, {"member": "polar orthorhombic (Pmn2₁), (100)", "note": "A film that we count as having left this phase is 0.22 J/m² lower in r²SCAN+rVV10. Any faces with which it leaves its phase are passed over, so its faces needn't be those that it has at other thicknesses.", "r²SCAN+rVV10": 1.81}, {"member": "tetragonal (P4₂/nmc), (100)", "r²SCAN+rVV10": 2.75}, {"member": "tetragonal (P4₂/nmc), (112)", "note": "It narrowly fails our marks itself, but is counted as keeping its phase, since it has a thicker film's faces.", "r²SCAN+rVV10": -0.31}]}, {"quantity": "the vacuum's level beside the polarisation's negative face, over that beside its positive one, in eV", "methods_and_checks": ["Single points, in VASP unless another code is named, on r²SCAN+rVV10 structures that the learned potential PET-MAD searched, at 0 K with static nuclei. One-shot HSE06 is HSE06's energy and levels on r²SCAN+rVV10's orbitals, without self-consistency. It hasn't been checked against measurements. A search with twice the effort, from another seed, found a lower form, by over 0.02 J/m², in 0 of 40 bare films that keep their phase. The largest gain was 0.00 J/m², or 0% of their mean surface energy. The records give the forms so found, but a film with no such start may have missed as much."], "members": [{"member": "polar orthorhombic (Pca2₁), (011)", "note": "A film that we count as having left this phase is 0.13 J/m² lower in r²SCAN+rVV10. Its faces have over 11 μC/cm² of uncancelled charge. Any faces with which it leaves its phase are passed over, so its faces needn't be those that it has at other thicknesses.", "r²SCAN+rVV10": 2.06, "r²SCAN": 2.07, "PBEsol": 1.88, "LDA": 1.86}, {"member": "polar orthorhombic (Pca2₁), (101)", "note": "A film that we count as having left this phase is 0.03 J/m² lower in r²SCAN+rVV10. Its faces have over 11 μC/cm² of uncancelled charge.", "r²SCAN+rVV10": 2.31, "r²SCAN": 2.32, "PBEsol": 2.12, "LDA": 2.11}], "agreement": {"margin": 0.05, "all methods": {"on_each_member's_sign": {"agree": 2, "disagree": 0}, "on_each_pair's_order": {"agree": 1, "disagree": 0}}, "r²SCAN against r²SCAN+rVV10": {"on_each_member's_sign": {"agree": 2, "disagree": 0}, "on_each_pair's_order": {"agree": 1, "disagree": 0}, "mean_difference": 0.01, "mean_absolute_difference_as_percent_of_the_mean_size": 0.5, "mean_absolute_difference_in_changes_between_members_as_percent_of_their_mean_size": 0.0}, "PBEsol against r²SCAN+rVV10": {"on_each_member's_sign": {"agree": 2, "disagree": 0}, "on_each_pair's_order": {"agree": 1, "disagree": 0}, "mean_difference": -0.185, "mean_absolute_difference_as_percent_of_the_mean_size": 8.5, "mean_absolute_difference_in_changes_between_members_as_percent_of_their_mean_size": 4.0}, "LDA against r²SCAN+rVV10": {"on_each_member's_sign": {"agree": 2, "disagree": 0}, "on_each_pair's_order": {"agree": 1, "disagree": 0}, "mean_difference": -0.2, "mean_absolute_difference_as_percent_of_the_mean_size": 9.2, "mean_absolute_difference_in_changes_between_members_as_percent_of_their_mean_size": 0.0}}}, {"quantity": "the polar shift in the film's middle, as a percentage of the crystal's", "methods_and_checks": ["Single points, in VASP unless another code is named, on r²SCAN+rVV10 structures that the learned potential PET-MAD searched, at 0 K with static nuclei. One-shot HSE06 is HSE06's energy and levels on r²SCAN+rVV10's orbitals, without self-consistency. It hasn't been checked against measurements. A search with twice the effort, from another seed, found a lower form, by over 0.02 J/m², in 0 of 40 bare films that keep their phase. The largest gain was 0.00 J/m², or 0% of their mean surface energy. The records give the forms so found, but a film with no such start may have missed as much."], "members": [{"member": "polar orthorhombic (Pca2₁), (011)", "note": "A film that we count as having left this phase is 0.13 J/m² lower in r²SCAN+rVV10. Its faces have over 11 μC/cm² of uncancelled charge. Any faces with which it leaves its phase are passed over, so its faces needn't be those that it has at other thicknesses.", "r²SCAN+rVV10": 67.0}, {"member": "polar orthorhombic (Pca2₁), (101)", "note": "A film that we count as having left this phase is 0.03 J/m² lower in r²SCAN+rVV10. Its faces have over 11 μC/cm² of uncancelled charge.", "r²SCAN+rVV10": 54.0}, {"member": "polar orthorhombic (Pca2₁), (110)", "note": "Its cut leaves two unlike faces.", "r²SCAN+rVV10": 99.0}, {"member": "polar orthorhombic (Pmn2₁), (100)", "note": "A film that we count as having left this phase is 0.22 J/m² lower in r²SCAN+rVV10. Any faces with which it leaves its phase are passed over, so its faces needn't be those that it has at other thicknesses.", "r²SCAN+rVV10": 105.0}]}]}